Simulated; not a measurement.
{"formula": "Bi2MnIrO8", "space_group": "Cmmm", "property": "band gap", "method": {"name": "HSE06, without phonons or spin–orbit coupling", "program": "dft", "known_error": "In our tests HSE06 left no gap in two magnets that are measured to have one of about 1 eV or more."}, "notes": ["The calculation keeps the crystal's symmetry, so it could miss a gap that needs orbitals or charges to order, or atoms to pair.", "Spin–orbit coupling, which is left out, can open a gap in a partly filled 4d or 5d shell.", "An atomic sphere holds only a third to three quarters of a 4d or 5d ion's spin.", "The remaining notes are on the crystal's structure and ground state.", "The magnetic orders were compared without spin–orbit coupling, which is strong on Ir, and can change which is lowest.", "r²SCAN+U can choose the wrong magnetic order, or give one to a crystal that really has none."], "caution": "The crystal's structure or ground state is in some doubt; see the notes after the results.", "structure": {"cell": {"a": 6.65, "b": 6.78, "c": 6.763}, "sites": [["Bi", "4k", 0, 0, 0.2477], ["Mn", "2b", 0.5, 0, 0], ["Ir", "2c", 0.5, 0, 0.5], ["O", "4g", 0.2095, 0, 0], ["O", "4h", 0.2137, 0, 0.5], ["O", "8n", 0, 0.3222, 0.2624]], "relaxed_in": "r²SCAN+U (U = 1.7 eV on Mn)", "starting_structure": "a calculated one from the Alexandria database"}, "values": {"band_gap_eV": 0.0, "sizes_of_the_largest_moments_within_atomic_spheres_μB": {"Mn": 3.49, "Ir": 0.61, "O": 0.14}}, "ground_state": {"method": "r²SCAN+U", "program": "dft", "energy_above_hull_meV_per_atom": 124, "band_gap_eV": 0.0, "band_gap_with_spin_orbit_eV": 0.0, "magnetic_order": "antiferromagnetic", "kind_of_order_is_decided_in_this_method": false}, "notes_on_the_results": {"notes": ["The remaining notes are on the crystal's structure and ground state.", "The crystal comes out as a metal with its U, which suits insulators: a U favours moments, and an order of charges or orbitals that would open a gap can be missed."]}, "run_times": {"this_property": ["HSE06 single point with band energies, 2 runs (24 atoms, 48 k-points, bands at 7 k-points, spin-polarised): 1.8 to 2.0 min each on 16 vCPUs (AMD EPYC).", "PBEsol+U single point, 5 runs (24 atoms, 16 k-points, spin-polarised): 10 to 21 s each on 4 vCPUs (AMD EPYC), summing to 73 s.", "PBEsol+U search for the lowest filling of the orbitals (24 atoms, 16 k-points, spin-polarised, light settings): 82 s on 4 vCPUs (AMD EPYC).", "Together these used 71 vCPU-minutes."]}}